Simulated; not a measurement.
{"formula": "CsCdMnCl5", "space_group": "C2/c", "property": "orbital make-up of the electronic states", "method": {"name": "r²SCAN+U+rVV10 (U = 1.7 eV on Mn), with Löwdin's projections of the states", "program": "our DFT code", "known_error": "In our tests on eleven compounds of Cr to Ni, VASP's U, which acts on other orbitals than our DFT code's, gave the d states 1 to 9 points more of the valence edge, in one made the lowest empty state another band's, and moved the d states' centre up by up to 0.4 eV and the anion's p down by up to 0.6 in the five where those were compared, while another choice of orbitals often changes a share by 10 to 60% of itself."}, "notes": ["Our DFT code projects the states on free atoms' orbitals, made orthogonal by Löwdin's method, and our own script averages over energy, so counts and shares are approximate.", "A shell's centre is the mean energy of the middle 80% of its filled states, over all its element's atoms, and its marks are the means around their 10% and 90% points. Its count includes its share of the bonds, so a formally empty shell has one too.", "In our tests against measurement (in arXiv:1505.05245 and arXiv:2007.11150), r²SCAN put the d states of Zn and Cd 1.6 to 3.2 eV too high.", "Energies are from the valence-band top, and states are counted down to −12 eV, or −17 for Cs 5p, Cd 4d and Cl 3p. A shell may have gaps between its marks, so its centre is a mean and needn't be a level. Weight in a distant band can pull a mark far out, and the centre too.", "The U lowers the filled states of the shell that it acts on and raises the empty ones, so these figures depend on its size.", "The shares of the highest filled and the lowest empty state are means over any states that are degenerate with them. Those within 0.3 eV can differ, since a flatter band nearby can outweigh that state.", "The empty d shell of Cs isn't projected on, so the other atoms' shares take in part of that weight.", "These states are calculated without spin–orbit coupling, which would split Cs 5p.", "The remaining notes are on the crystal's structure and ground state.", "In our tests on five chlorides and bromides, the gap in r²SCAN with a U was up to 1.5 eV too narrow.", "r²SCAN+U+rVV10 can choose the wrong magnetic order, or give one to a crystal that really has none."], "caution": "Some of these results are doubtful; see the notes after them.", "structure": {"cell": {"a": 8.91, "b": 12.218, "c": 9.376, "beta": 111}, "sites": [["Cs", "4e", 0, 0.35, 0.25], ["Cd", "4a", 0, 0, 0], ["Mn", "4e", 0, 0.69, 0.25], ["Cl", "4e", 0, 0.0723, 0.25], ["Cl", "8f", 0.1067, 0.1996, 0.6016], ["Cl", "8f", 0.1924, 0.4191, 0.941]], "relaxed_in": "r²SCAN+U+rVV10 (U = 1.7 eV on Mn)", "starting_structure": "a calculated one from the Alexandria database"}, "values": {"filled_shells": {"Cs 5p": {"electrons_per_atom": 6.0, "centre_eV": -6.05, "lower_mark_eV": -6.1, "upper_mark_eV": -5.5}, "Cd 4d": {"electrons_per_atom": 10.0, "centre_eV": -6.86, "lower_mark_eV": -7.1, "upper_mark_eV": -6.4}, "Mn 3d": {"electrons_per_atom": 5.2, "centre_eV": -2.34, "lower_mark_eV": -3.6, "upper_mark_eV": -0.3}, "Cl 3p": {"electrons_per_atom": 5.7, "centre_eV": -1.66, "lower_mark_eV": -3.5, "upper_mark_eV": -0.6}}, "shares_within_0.3_eV_of_the_valence_band_top_percent": {"Cl 3p": 68, "Mn 3d": 28, "Cd 4d": 1, "the rest": 2}, "shares_within_0.3_eV_of_the_conduction_band_bottom_percent": {"Cl 3p": 12, "Mn 3d": 8, "the rest": 80}, "shares_of_the_highest_filled_state_percent": {"Cl 3p": 68, "Mn 3d": 28, "Cd 4d": 2, "the rest": 2}, "shares_of_the_lowest_empty_state_percent": {"Cl 3p": 9, "Mn 3d": 3, "the rest": 87}}, "ground_state": {"method": "r²SCAN+U+rVV10", "program": "our DFT code", "energy_above_hull_meV_per_atom": 73, "magnetic_order": "antiferromagnetic"}, "notes_on_the_results": {"notes": ["The highest energy at which Cs 5p holds most of the states is −5.93 eV, and the next band begins 1.60 eV above that.", "The rest of the states lies in shells that aren't named, such as most elements' outer s, or in no orbital, as between the atoms. At the conduction-band bottom it is so large that the named shells are a poor description. Most metals' empty p shells aren't projected on, so their neighbours' counts and shares take in part of that weight."]}, "run_times": {"this_property": ["Our DFT code, r²SCAN+U+rVV10 single point with density of states (32 atoms, 3×3×3 k-mesh, 245-point k-mesh for the density of states, spin-polarised): 5.7 min on 16 vCPUs (Intel Xeon)."]}}